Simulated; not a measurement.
{"material": "Y(0001) on ZnTiO₃(10−14) (ilmenite structure)", "family": "metal films on ceramics with which they would react", "design": {"metal": "Y(0001)", "substrate": "ZnTiO3(10-14)"}, "interface": "Y(0001) on ZnTiO₃(10−14) (ilmenite structure)", "metal_structure": "hcp", "model": "A clean film on a clean face, at 0 K. It is strained to a common cell with at least six of its atoms to a layer, and never to a smaller one or a multiple of that, even where the two lattices match, so it usually meets the face at many different sites. The work of adhesion is the work to part them, or twice the metal's surface energy if that is less. The contact angle follows from it by the Young–Dupré equation.", "method": "r²SCAN+rVV10 with PAW at 450 eV, in the DFT code. The learned potential PET-MAD searched for the face's reconstruction and the film's placing, and DFT relaxed the lowest that it found, with the ceramic's lower half held and the film's outer layers rigid. There is no dipole correction. Each material's crystal and surface energy, and an insulator's band edges, were calculated once beforehand, and aren't among this design's timed runs.", "check_against_measurements": {"summary": "This method failed its check. On 45 pairs that would react, changes in the work of adhesion were 1.3 J/m² from those of liquid drops, mostly read at second hand, where 0.45 was allowed and predicting none gives 0.94. Under half of the large changes had the right sign. The drops' works were divided by 0.78, for temperature. A real drop lies on the products of its reaction, while this film lies on the unreacted crystal. The angle was not scored, and the height and any barrier are unchecked.", "properties": {}}, "warnings": ["To fit the cell, the film is strained by over 7% in one direction, far more than a thick film would hold. The work to part is that strained film's, while the metal's surface energy, which sets the contact angle and caps the work of adhesion, is the unstrained one.", "A barrier below about 1 eV may be no barrier at all, since r²SCAN's Fermi level stops near its own conduction edge, which lies up to 0.8 eV below HSE06's.", "There is no Hubbard U, and no spin unless the metal is a magnet, so electrons that pass to the oxide's cations are poorly described."], "caution": "Some of these results are doubtful; see the notes after them.", "work_of_adhesion_J_per_m2": 2.42, "work_to_part_J_per_m2": 3.05, "work_to_part_before_sides_relax_J_per_m2": 6.2, "work_to_part_by_PET_MAD_J_per_m2": 2.39, "given_back_as_sides_relax_J_per_m2": {"film": 0.31, "ceramic": 2.83}, "contact_angle_degrees": 0, "metal_surface_energy_J_per_m2": 1.21, "ceramic_surface_energy_mean_of_both_faces_J_per_m2": 1.14, "first_layer_above_highest_ceramic_atom_angstrom": 1.15, "first_layer_to_nearest_ceramic_atom": {"Y–O": {"least_angstrom": 2.15, "mean_angstrom": 2.25, "film_atoms": 10, "film_atoms_near_the_least": 10, "near_means_within_angstrom": 0.35}, "Y–Ti": {"least_angstrom": 2.94, "mean_angstrom": 3.22, "film_atoms": 10, "film_atoms_near_the_least": 7, "near_means_within_angstrom": 0.35}, "Y–Zn": {"least_angstrom": 2.76, "mean_angstrom": 3.0, "film_atoms": 10, "film_atoms_near_the_least": 7, "near_means_within_angstrom": 0.35}}, "in_the_top_angstrom_of_a_cell_of_the_bare_face": "3 O and 1 Ti", "area_angstrom2": 112.9, "film_principal_strains": [0.0526, -0.0784], "angle_as_laid_between_film_shortest_in_plane_bond_and_face_shortest_repeat_degrees": 26.1, "k_mesh": [4, 2, 1], "electron_barrier_with_HSE06_edges_eV": 0.88, "ceramic_HSE06_gap_on_its_mesh_eV": 4.86, "barrier_range_over_the_middle_atoms_eV": 0.48, "barrier_definition": "The bulk's HSE06 conduction edge, lined up on the electrostatic potential at the slab's middle atoms, less the slab's r²SCAN+rVV10 Fermi level. The range is the span of those atoms' line-ups. That span is between single sites of a thin, relaxed slab, and isn't the mean's error. In 173 test designs the innermost atoms alone moved the mean by at most about 0.25 eV.", "bulk_HSE06_and_r2SCAN_edges_seconds_on_16_CPUs": 42, "crystals": ["ZnTiO₃ is indexed in R-3, with a = 5.060 Å, c = 13.821 Å, as DFT relaxed it. It started from the Materials Project's entry mp-14142, which PET-MAD relaxed first."], "structure_relaxed_by_PET_MAD": {"cell_angstrom": [[-6.152, -4.184, 0.0], [8.536, -12.552, 0.0], [0.0, 0.0, 31.734]], "elements": ["O", "O", "O", "O", "O", "O", "O", "O", "O", "Ti", "Ti", "Ti", "Zn", "Zn", "Zn", "Zn", "Zn", "Zn", "Ti", "Ti", "Ti", "O", "O", "O", "O", "O", "O", "O", "O", "O", "O", "O", "O", "O", "O", "O", "O", "O", "O", "Ti", "Ti", "Ti", "Zn", "Zn", "Zn", "Zn", "Zn", "Zn", "Ti", "Ti", "Ti", "O", "O", "O", "O", "O", "O", "O", "O", "O", "O", "O", "O", "O", "O", "O", "O", "O", "O", "Ti", "Ti", "Ti", "Zn", "Zn", "Zn", "Zn", "Zn", "Zn", "Ti", "Ti", "Ti", "O", "O", "O", "O", "O", "O", "O", "O", "O", "O", "O", "O", "O", "O", "O", "O", "O", "O", "Ti", "Ti", "Ti", "Zn", "Zn", "Zn", "Zn", "Zn", "Zn", "Ti", "Ti", "Ti", "O", "O", "O", "O", "O", "O", "O", "O", "O", "Y", "Y", "Y", "Y", "Y", "Y", "Y", "Y", "Y", "Y", "Y", "Y", "Y", "Y", "Y", "Y", "Y", "Y", "Y", "Y", "Y", "Y", "Y", "Y", "Y", "Y", "Y", "Y", "Y", "Y", "Y", "Y", "Y", "Y", "Y", "Y", "Y", "Y", "Y", "Y"], "positions_angstrom": [[-1.112, -8.775, 5.5], [-3.957, -4.591, 5.5], [1.733, -12.959, 5.5], [2.331, -5.399, 6.198], [-0.514, -1.215, 6.198], [5.176, -9.583, 6.198], [1.334, -10.43, 6.19], [-1.511, -6.246, 6.19], [4.179, -14.614, 6.19], [0.235, -12.381, 6.454], [-2.61, -8.197, 6.454], [-5.455, -4.013, 6.454], [3.22, -10.2, 6.655], [0.375, -6.016, 6.655], [-2.47, -1.832, 6.655], [3.107, -7.007, 7.048], [0.262, -2.823, 7.048], [5.952, -11.19, 7.048], [-0.009, -9.374, 6.8], [-2.854, -5.19, 6.8], [2.836, -13.558, 6.8], [-1.08, -11.068, 7.012], [-3.925, -6.884, 7.012], [1.765, -15.252, 7.012], [1.068, -7.768, 7.207], [-1.778, -3.585, 7.207], [3.913, -11.952, 7.207], [-1.706, -8.584, 7.992], [-4.551, -4.4, 7.992], [1.14, -12.768, 7.992], [3.211, -8.891, 8.17], [0.366, -4.707, 8.17], [6.056, -13.075, 8.17], [0.523, -9.738, 8.869], [-2.322, -5.554, 8.869], [3.368, -13.922, 8.869], [2.635, -6.394, 8.982], [-0.21, -2.211, 8.982], [5.48, -10.578, 8.982], [1.51, -8.191, 9.166], [-1.335, -4.007, 9.166], [4.355, -12.375, 9.166], [-1.536, -10.256, 9.307], [-4.381, -6.072, 9.307], [1.309, -14.439, 9.307], [1.179, -11.495, 9.562], [-1.666, -7.312, 9.562], [-4.511, -3.128, 9.562], [4.204, -9.401, 9.673], [1.358, -5.218, 9.673], [-1.487, -1.034, 9.673], [0.282, -6.983, 9.889], [-2.563, -2.799, 9.889], [3.127, -11.167, 9.889], [5.231, -7.856, 9.955], [2.386, -3.672, 9.955], [8.076, -12.04, 9.955], [2.558, -8.621, 10.688], [-0.287, -4.438, 10.688], [5.403, -12.805, 10.688], [-1.517, -9.025, 10.93], [-4.382, -4.856, 10.952], [1.266, -13.248, 10.981], [1.919, -5.631, 11.658], [-0.918, -1.485, 11.649], [4.762, -9.795, 11.646], [0.71, -10.667, 11.746], [-2.16, -6.504, 11.734], [3.522, -14.879, 11.719], [-0.306, -12.457, 11.94], [-3.204, -8.236, 11.918], [2.497, -16.654, 11.902], [2.689, -10.373, 11.954], [-0.192, -6.219, 11.924], [5.496, -14.651, 11.851], [2.641, -7.367, 12.145], [-0.242, -3.235, 12.274], [5.516, -11.532, 12.19], [-0.558, -9.484, 12.418], [-3.492, -5.396, 12.504], [2.218, -13.801, 12.512], [4.522, -7.087, 12.693], [1.662, -2.948, 12.656], [7.39, -11.311, 12.684], [0.508, -7.942, 12.818], [-2.393, -3.776, 12.869], [3.225, -12.14, 12.714], [-2.185, -8.762, 13.432], [-5.084, -4.585, 13.44], [0.625, -12.886, 13.508], [2.759, -9.246, 13.709], [-0.175, -5.112, 13.643], [5.471, -13.469, 13.467], [-0.021, -9.946, 14.584], [-2.876, -5.865, 14.45], [2.852, -14.094, 14.5], [2.289, -6.726, 14.73], [-0.649, -2.599, 14.789], [5.007, -10.832, 14.296], [1.281, -8.48, 14.565], [-1.772, -4.373, 14.615], [4.009, -12.525, 14.387], [4.2, -6.454, 14.563], [1.277, -1.946, 15.302], [6.71, -10.188, 15.163], [0.883, -11.795, 15.312], [-2.274, -7.742, 15.16], [3.028, -16.124, 15.107], [3.797, -9.774, 15.299], [0.84, -5.542, 15.131], [6.366, -14.029, 14.954], [0.405, -7.346, 16.116], [-2.709, -3.292, 15.989], [3.019, -11.592, 15.753], [4.396, -8.001, 15.963], [1.808, -4.08, 15.577], [7.255, -12.51, 15.41], [2.013, -9.313, 16.29], [-0.722, -4.956, 16.197], [4.966, -13.296, 16.1], [-3.154, -17.979, 16.914], [0.225, -16.316, 17.41], [4.498, -16.942, 17.521], [1.581, -19.725, 17.262], [4.781, -20.525, 17.674], [8.245, -22.042, 16.912], [1.546, -23.134, 17.822], [4.957, -24.086, 17.165], [8.114, -25.472, 17.745], [5.068, -27.482, 17.932], [1.74, -14.362, 20.325], [-1.464, -16.387, 20.525], [2.224, -17.676, 20.382], [-0.809, -19.616, 20.427], [2.639, -21.078, 20.525], [6.274, -22.306, 20.228], [5.647, -18.849, 20.6], [3.185, -24.503, 20.467], [6.49, -25.684, 20.652], [9.526, -23.655, 20.65], [-2.454, -18.313, 23.392], [0.623, -16.221, 23.392], [4.176, -17.476, 23.392], [1.099, -19.568, 23.392], [4.652, -20.824, 23.392], [8.205, -22.079, 23.392], [1.576, -22.915, 23.392], [5.129, -24.171, 23.392], [8.682, -25.426, 23.392], [5.605, -27.518, 23.392], [1.489, -14.408, 26.234], [-1.587, -16.5, 26.234], [1.966, -17.755, 26.234], [-1.11, -19.847, 26.234], [2.442, -21.102, 26.234], [5.995, -22.358, 26.234], [5.519, -19.01, 26.234], [2.919, -24.45, 26.234], [6.472, -25.705, 26.234], [9.548, -23.613, 26.234]]}, "structure_relaxed_by_DFT": {"cell_angstrom": [[-6.152, -4.184, 0.0], [8.536, -12.552, 0.0], [0.0, 0.0, 31.734]], "elements": ["O", "O", "O", "O", "O", "O", "O", "O", "O", "Ti", "Ti", "Ti", "Zn", "Zn", "Zn", "Zn", "Zn", "Zn", "Ti", "Ti", "Ti", "O", "O", "O", "O", "O", "O", "O", "O", "O", "O", "O", "O", "O", "O", "O", "O", "O", "O", "Ti", "Ti", "Ti", "Zn", "Zn", "Zn", "Zn", "Zn", "Zn", "Ti", "Ti", "Ti", "O", "O", "O", "O", "O", "O", "O", "O", "O", "O", "O", "O", "O", "O", "O", "O", "O", "O", "Ti", "Ti", "Ti", "Zn", "Zn", "Zn", "Zn", "Zn", "Zn", "Ti", "Ti", "Ti", "O", "O", "O", "O", "O", "O", "O", "O", "O", "O", "O", "O", "O", "O", "O", "O", "O", "O", "Ti", "Ti", "Ti", "Zn", "Zn", "Zn", "Zn", "Zn", "Zn", "Ti", "Ti", "Ti", "O", "O", "O", "O", "O", "O", "O", "O", "O", "Y", "Y", "Y", "Y", "Y", "Y", "Y", "Y", "Y", "Y", "Y", "Y", "Y", "Y", "Y", "Y", "Y", "Y", "Y", "Y", "Y", "Y", "Y", "Y", "Y", "Y", "Y", "Y", "Y", "Y", "Y", "Y", "Y", "Y", "Y", "Y", "Y", "Y", "Y", "Y"], "positions_angstrom": [[-1.112, -8.775, 5.5], [-3.957, -4.591, 5.5], [1.733, -12.959, 5.5], [2.331, -5.399, 6.198], [-0.514, -1.215, 6.198], [5.176, -9.583, 6.198], [1.334, -10.43, 6.19], [-1.511, -6.246, 6.19], [4.179, -14.614, 6.19], [0.235, -12.381, 6.454], [-2.61, -8.197, 6.454], [-5.455, -4.013, 6.454], [3.22, -10.2, 6.655], [0.375, -6.016, 6.655], [-2.47, -1.832, 6.655], [3.107, -7.007, 7.048], [0.262, -2.823, 7.048], [5.952, -11.19, 7.048], [-0.009, -9.374, 6.8], [-2.854, -5.19, 6.8], [2.836, -13.558, 6.8], [-1.08, -11.068, 7.012], [-3.925, -6.884, 7.012], [1.765, -15.252, 7.012], [1.068, -7.768, 7.207], [-1.778, -3.585, 7.207], [3.913, -11.952, 7.207], [-1.706, -8.584, 7.992], [-4.551, -4.4, 7.992], [1.14, -12.768, 7.992], [3.211, -8.891, 8.17], [0.366, -4.707, 8.17], [6.056, -13.075, 8.17], [0.523, -9.738, 8.869], [-2.322, -5.554, 8.869], [3.368, -13.922, 8.869], [2.635, -6.394, 8.982], [-0.21, -2.211, 8.982], [5.48, -10.578, 8.982], [1.51, -8.191, 9.166], [-1.335, -4.007, 9.166], [4.355, -12.375, 9.166], [-1.536, -10.256, 9.307], [-4.381, -6.072, 9.307], [1.309, -14.439, 9.307], [1.179, -11.495, 9.562], [-1.666, -7.312, 9.562], [-4.511, -3.128, 9.562], [4.204, -9.401, 9.673], [1.358, -5.218, 9.673], [-1.487, -1.034, 9.673], [0.282, -6.983, 9.889], [-2.563, -2.799, 9.889], [3.127, -11.167, 9.889], [5.231, -7.856, 9.955], [2.386, -3.672, 9.955], [8.076, -12.04, 9.955], [2.558, -8.621, 10.688], [-0.287, -4.438, 10.688], [5.403, -12.805, 10.688], [-1.519, -9.087, 10.934], [-4.395, -4.866, 10.902], [1.289, -13.25, 10.938], [1.94, -5.67, 11.565], [-0.927, -1.476, 11.593], [4.764, -9.807, 11.588], [0.717, -10.71, 11.695], [-2.131, -6.564, 11.622], [3.554, -14.909, 11.665], [-0.298, -12.476, 11.938], [-3.181, -8.297, 11.904], [2.517, -16.667, 11.941], [2.684, -10.43, 11.938], [-0.159, -6.324, 11.926], [5.524, -14.686, 11.9], [2.681, -7.372, 12.24], [-0.2, -3.179, 12.291], [5.552, -11.513, 12.163], [-0.614, -9.62, 12.464], [-3.475, -5.455, 12.43], [2.281, -13.79, 12.483], [4.582, -7.155, 12.708], [1.705, -2.986, 12.58], [7.421, -11.313, 12.708], [0.41, -8.074, 12.835], [-2.41, -3.889, 12.749], [3.356, -12.184, 12.625], [-2.22, -8.816, 13.431], [-5.063, -4.641, 13.402], [0.679, -12.896, 13.455], [2.739, -9.373, 13.661], [0.016, -5.23, 13.579], [5.621, -13.528, 13.535], [-0.015, -10.012, 14.598], [-2.675, -5.992, 14.249], [2.896, -14.018, 14.358], [2.232, -6.828, 14.196], [-0.7, -2.752, 14.362], [5.05, -10.854, 14.172], [1.297, -8.559, 14.528], [-1.5, -4.514, 14.4], [4.117, -12.597, 14.338], [3.944, -6.174, 15.019], [2.135, -1.923, 15.654], [6.749, -10.425, 15.101], [0.79, -11.919, 15.227], [-2.044, -7.755, 15.167], [3.004, -16.678, 15.341], [3.807, -9.837, 15.209], [1.093, -5.616, 15.188], [6.304, -14.368, 15.058], [0.681, -7.387, 16.105], [-2.536, -3.441, 15.942], [3.117, -11.658, 15.671], [4.469, -8.198, 15.915], [1.653, -3.912, 15.72], [7.487, -13.612, 16.252], [2.054, -9.437, 16.239], [-0.643, -5.114, 16.031], [4.95, -13.382, 16.05], [-3.259, -18.198, 16.682], [0.151, -16.555, 17.546], [4.788, -16.788, 17.666], [2.169, -19.758, 16.832], [5.135, -20.94, 17.686], [8.337, -22.085, 16.933], [1.732, -23.124, 17.764], [5.085, -24.311, 17.336], [8.195, -25.613, 17.724], [5.083, -27.716, 17.801], [1.958, -14.406, 20.226], [-1.334, -16.412, 20.577], [2.385, -17.708, 20.435], [-0.6, -19.597, 20.574], [2.79, -21.085, 20.416], [6.452, -22.428, 20.398], [5.8, -18.926, 20.553], [3.261, -24.517, 20.505], [6.598, -25.784, 20.618], [9.678, -23.686, 20.649], [-2.321, -18.356, 23.372], [0.755, -16.264, 23.372], [4.308, -17.519, 23.372], [1.232, -19.611, 23.372], [4.785, -20.866, 23.372], [8.338, -22.121, 23.372], [1.709, -22.958, 23.372], [5.262, -24.213, 23.372], [8.814, -25.468, 23.372], [5.738, -27.56, 23.372], [1.622, -14.451, 26.214], [-1.454, -16.543, 26.214], [2.098, -17.798, 26.214], [-0.978, -19.89, 26.214], [2.575, -21.145, 26.214], [6.128, -22.4, 26.214], [5.651, -19.053, 26.214], [3.052, -24.492, 26.214], [6.605, -25.747, 26.214], [9.681, -23.655, 26.214]]}, "work_of_adhesion_is_capped": "The calculated work to part is larger than the metal's own work of cohesion, so the work of adhesion is the latter. The work to part is the interface's, and a margin of under about 0.1 J/m² doesn't settle which would break first.", "notes_on_the_results": {"warnings": ["The first layer's atoms have moved sideways against one another by 0.6 Å in rms, so that layer has turned or rearranged under the rest of the film, and the results are for that structure. In PET-MAD this placing takes 2.39 J/m² to part, against a median of 2.60 for all 16.", "The ceramic itself would cleave for less than the work of adhesion, at 2.28 J/m².", "By PET-MAD's energies of known phases, these two would react, by 0.93 eV an atom. This is their contact before any new phase has grown."]}, "run_times": ["search of a film's placings with PET-MAD (160 atoms): 311 s on 16 vCPUs (AMD EPYC).", "r²SCAN+rVV10 relaxation of a slab, 7 runs (40 to 160 atoms): 28 to 4,635 s each on 16 vCPUs (AMD EPYC, Intel Xeon).", "r²SCAN+rVV10 levels of a slab (160 atoms): 252 s on 16 vCPUs (Intel Xeon)."]}